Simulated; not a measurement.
{"formula": "YAcW2N6", "space_group": "C2/c", "property": "electric field gradients and quadrupole couplings", "method": {"name": "r²SCAN", "program": "dft", "known_error": "In our tests on 74 crystals, 83 quadrupole couplings of various elements lay typically 10% from the measured ones, and within 25% four times in five, though small ones can be far off."}, "notes": ["The gradients are for atoms at rest. Vzz is the tensor's principal value of largest size. A coupling is the size of eQVzz/h, for the isotope's tabulated quadrupole moment Q (Stone, IAEA, INDC(NDS)-0833, 2021). A site's number counts its element's sites in the structure's order.", "Spin–orbit coupling is left out, which can move the gradients at and beside W. In our tests it moved some heavy elements' by next to nothing, and Bi's in Bi₂Se₃ by over half.", "We haven't compared a gradient at Ac and W with measurement, so the known error doesn't cover it.", "The remaining notes are on the crystal's structure and ground state.", "The gap in r²SCAN is typically 20 to 30% too narrow, by our tests."], "caution": "Some of these results are doubtful; see the notes after them.", "structure": {"cell": {"a": 10.734, "b": 10.036, "c": 6.149, "beta": 106.6}, "sites": [["Y", "4e", 0, 0.0883, 0.25], ["Ac", "4e", 0, 0.6897, 0.25], ["W", "8f", 0.2128, 0.4098, 0.2759], ["N", "8f", 0.1088, 0.0986, 0.638], ["N", "8f", 0.1415, 0.2516, 0.1792], ["N", "8f", 0.1477, 0.4807, 0.5141]], "relaxed_in": "r²SCAN", "starting_structure": "a calculated one from the Alexandria database"}, "values": {"sites": {"Y": {"Vzz_1e21_V_per_m2": 4.88, "asymmetry": 0.73}, "Ac": {"Vzz_1e21_V_per_m2": 35.1, "asymmetry": 0.5}, "W": {"Vzz_1e21_V_per_m2": 15.5, "asymmetry": 0.39}, "N1": {"Vzz_1e21_V_per_m2": 1.47, "asymmetry": 0.94, "Vzz_axis": "at 90° to its shortest bond (to W)", "isotope": "14N", "quadrupole_coupling_size_MHz": 0.726, "highest_NQR_line_MHz": 0.715}, "N2": {"Vzz_1e21_V_per_m2": -2.9, "asymmetry": 0.36, "Vzz_axis": "towards a neighbouring W", "isotope": "14N", "quadrupole_coupling_size_MHz": 1.43, "highest_NQR_line_MHz": 1.2}, "N3": {"Vzz_1e21_V_per_m2": 0.74, "asymmetry": 0.56, "Vzz_axis": "at 78° to its shortest bond (to W)", "isotope": "14N", "quadrupole_coupling_size_MHz": 0.366, "highest_NQR_line_MHz": 0.326}}}, "ground_state": {"method": "r²SCAN", "program": "dft", "energy_above_hull_meV_per_atom": 0, "magnetic_order": "none"}, "notes_on_the_results": {"notes": ["By Löwdin's projections, N1's p orbital along the axis of Vzz holds 1.38 electrons, and the two across it 1.40 each on average; N2's p orbital along the axis of Vzz holds 1.38 electrons, and the two across it 1.35 each on average; N3's p orbital along the axis of Vzz holds 1.40 electrons, and the two across it 1.39 each on average. These counts move charge from anions to cations, so they compare only between sites with like neighbours, and to about 0.03 electron. In our tests an imbalance of under 0.2 electron followed the gradient poorly.", "Where the asymmetry is near 1, Vzz's sign and axis say little."]}, "run_times": {"this_property": ["r²SCAN single point with electric field gradients (20 atoms, 120 k-points): 25 s on 16 vCPUs (Intel Xeon).", "r²SCAN single point (20 atoms, 120 k-points): 24 s on 16 vCPUs (Intel Xeon).", "Together these used 13 vCPU-minutes."]}}